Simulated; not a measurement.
{"formula": "ZnIn2TeSe3", "space_group": "P1", "property": "point defect", "of": {"defect": "Zn vacancy"}, "method": {"name": "HSE06 supercell at one k-point, with the atoms held where r²SCAN+rVV10 left them after a search in PBEsol, and corrected for its size", "program": "VASP 6.6.1, with our DFT code for the band gap and the permittivities, and pydefect 0.10.1 for the correction", "known_error": "This sort of defect wasn't checked systematically, but donors' levels deeper than 0.1 eV were 0.3 eV from measured ones on average, and anion vacancies' 0.5 eV; it binds localised holes less deeply than our study in r²SCAN, by up to 2 eV in the widest gaps."}, "notes": ["Charges from +4 to −2 were calculated, in a supercell of 49 atoms whose images lie 11.0 Å apart. There, at one mean-value k-point, away from Γ, VASP relaxed 49 defect structures with PBEsol, and then, with r²SCAN+rVV10, the best at each charge that the defect held. A relaxation stops, often at its first step in the second functional, once it is predicted to gain under 4 meV more in the first or 8 meV in the second, and that gain is counted. One that runs out of steps may have up to 50 meV left. The size correction (after Kumagai and Oba) uses a static permittivity of 10.3 to 11.1 by axis.", "Only the nearest neighbours are listed, so longer bonds may be left out.", "The remaining notes are on the crystal's structure and ground state.", "The gap in r²SCAN+rVV10 is typically 20 to 30% too narrow, by our tests."], "caution": "Some of these results are doubtful; see the notes after them.", "values": {"host_band_gap_eV": 1.66, "stable_charges": [2, 0, -1, -2], "transition_levels": [{"charges": "+2/0", "above_valence_band_eV": null, "below_conduction_band_eV": null}, {"charges": "0/-1", "above_valence_band_eV": 0.58, "below_conduction_band_eV": 1.08}, {"charges": "-1/-2", "above_valence_band_eV": 0.87, "below_conduction_band_eV": 0.79}]}, "structure": {"cell": {"a": 5.817, "b": 5.836, "c": 7.105, "alpha": 113.3, "beta": 113.18, "gamma": 90.82}, "sites": [["Zn", "1a", 0, 0, 0], ["In", "1a", 0.2588, 0.7745, 0.5139], ["In", "1a", 0.4881, 0.5154, 0.0026], ["Te", "1a", 0.8619, 0.3536, 0.2822], ["Se", "1a", 0.0892, 0.1414, 0.7466], ["Se", "1a", 0.385, 0.9214, 0.26], ["Se", "1a", 0.6464, 0.6243, 0.7455]], "relaxed_in": "r²SCAN+rVV10", "starting_structure": "a calculated one from the Open Quantum Materials Database"}, "ground_state": {"method": "r²SCAN+rVV10", "program": "our DFT code", "energy_above_hull_meV_per_atom": 9, "magnetic_order": "none"}, "notes_on_the_results": {"notes": ["VASP then ran HSE06 on six of the defect's structures and on the perfect cell, with the atoms held. Those are the states that were stable in r²SCAN or might become so. The valence-band top is the perfect cell's highest level, moved by r²SCAN's step from its k-point to the true top, and the gap of 1.7 eV is HSE06's by our DFT code. These values leave out spin–orbit coupling, which narrows the ground state's gap by 0.10 eV.", "A hybrid can put a charge's structures and spins in another order than r²SCAN+rVV10 does, and tends to favour bonds between anions. So any other one that r²SCAN+rVV10 had relaxed was to be repeated too, if by r²SCAN+rVV10's differences of energy it would come within 0.2 eV of being stable in HSE06, within 0.5 eV at a charge that HSE06 hadn't yet run, or within 0.8 eV where it has more such bonds than r²SCAN+rVV10's choice. That added four runs, at a charge of +3, +2 and 0. For the charge of +2, another structure lies 0.07 eV below the first one that HSE06 ran, and takes its place. r²SCAN+rVV10 had put it about as low as its own choice.", "As the Fermi level rises through the gap, the defect's charge goes from +2 to 0, then −1, then −2. (0/−1) lies 0.58 eV above the valence-band top and 1.08 eV below the conduction-band bottom. (−1/−2) lies 0.87 eV above the valence-band top and 0.79 eV below the conduction-band bottom.", "Counting from the valence-band top, the study from r²SCAN+rVV10's energies, in the same gap, has (0/−1) unsettled at 0.29 eV; (−1/−2) at 0.96 eV. That study's energy at a charge of −1 isn't plain r²SCAN's, whose self-interaction tends to spread a carrier. The trapped hole's energy is taken from its orbital, as calculated in the same structure without that carrier.", "At a charge of −2, its 3 nearest Se (at first 2.47 Å away) move about 0.1 Å inwards, and its nearest Te (at first 2.64 Å away) moves about 0.3 Å inwards. At a charge of −1, with one unpaired electron and 81% of the atoms' spin on one Te and one Se, its 3 nearest Se (at first 2.47 Å away) move by up to 0.4 Å inwards, and its nearest Te (at first 2.64 Å away) moves about 0.25 Å inwards. At a charge of 0, one Te atom nearby moves 1.3 Å towards the site, and then has 1 Se at 2.70 Å and 2 In at 2.94 Å. At a charge of +2, one Te atom nearby moves 1.8 Å towards the site, and then has 2 Se at 2.58 to 2.77 Å and 1 In at 3.03 Å.", "With self-interaction taken out, the study in r²SCAN traps a hole 0.96 eV from the valence-band top, at a charge of −1. Methods can differ by half an eV or more on such a carrier, even on one structure.", "At a charge of 0 or above, the vacancy's holes can bond the anions around it in many ways. So further starting structures brought those anions together, or moved one towards the empty site. The most promising new structures, if any, were also relaxed in r²SCAN+rVV10, and count where it finds them clearly lower. A still lower one isn't ruled out. That near the valence-band top, and at so high a charge, (+2/0) may not lie in the gap at all, given the error of the correction for the cell's size.", "At one or more charges, the potentials at the distant atoms, on which the correction for the supercell's size is aligned, disagree among themselves. So that correction is unusually uncertain there, and the values that it's likeliest to spoil aren't given."]}, "run_times": {"this_property": ["Our DFT code, r²SCAN single point (7 atoms, 4×4×4 k-mesh): 17 s on 4 vCPUs (AMD EPYC).", "Our DFT code, r²SCAN single point (7 atoms, 240 k-points): 18 s on 16 vCPUs (AMD EPYC).", "Our DFT code, r²SCAN single point with band energies (7 atoms, 4×4×4 k-mesh, bands at 196 k-points): 18 s on 16 vCPUs (AMD EPYC).", "Our DFT code, r²SCAN single point with band energies (7 atoms, 4×4×4 k-mesh, bands at 7 k-points): 17 s on 4 vCPUs (AMD EPYC).", "Our DFT code, HSE06 single point with band energies (7 atoms, 100 k-points, bands at 2 k-points): 4.0 min on 16 vCPUs (AMD EPYC).", "Our DFT code, r²SCAN single point with band energies (7 atoms, 100 k-points, bands at 4 k-points): 18 s on 4 vCPUs (AMD EPYC).", "Our DFT code, r²SCAN DFPT Γ-point phonons, permittivity and Born charges with their ground state (7 atoms, 150 k-points, 648-point k-mesh for the density and further k-points of its own for the field's response): 4.7 min on 16 vCPUs (AMD EPYC).", "pydefect, finite-size charge corrections, 60 runs: 2 to 4 s each on 4 vCPUs, summing to 2.2 min.", "Its runs, timed or not, include those on the perfect crystal, and the semilocal search for the defect's structures."]}}